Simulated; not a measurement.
{"formula": "ScNi15Al4", "space_group": "P4/mmm", "property": "orbital make-up of the electronic states", "method": {"name": "r²SCAN, with Löwdin's projections of the states", "program": "our DFT code", "known_error": "In our tests on 61 crystals, our DFT code and VASP agreed within 0.05 eV on a centre and 1 point on a share nine times in ten, but another choice of orbitals often changes a share by 10 to 60% of itself, and typically moves a centre by 0.1 eV, or by 0.3 for an early metal's d and 0.7 for a metal's p."}, "notes": ["Our DFT code projects the states on free atoms' orbitals, made orthogonal by Löwdin's method, and our own script averages over energy, so counts and shares are approximate.", "A shell's centre is the mean energy of the middle 80% of its filled states, over all its element's atoms, and its marks are the means around their 10% and 90% points. Its count includes its share of the bonds, so a formally empty shell has one too.", "Energies are from the Fermi level, and states are counted down to −12 eV, or −17 for Sc 3d and Al 3p. A shell may have gaps between its marks, so its centre is a mean and needn't be a level. Weight in a distant band can pull a mark far out, and the centre too.", "Densities of states are of both spins, and are converged to about 5%, except beside narrow peaks and in dips. Those at the Fermi level are averaged over about 0.1 eV, so beside a steep edge they take in its tail.", "The rest of the states lies in shells that aren't named, such as most elements' outer s, or in no orbital, as between the atoms. Most metals' empty p shells aren't projected on, so their neighbours' counts and shares take in part of that weight.", "The d shell of Sc is wide enough to take in part of the neighbours' states, so its weight in the filled states and at the Fermi level can be too high."], "caution": "The crystal's structure or ground state is in some doubt; see the notes after the results.", "structure": {"cell": {"a": 3.566, "c": 17.681}, "sites": [["Sc", "1a", 0, 0, 0], ["Ni", "1c", 0.5, 0.5, 0], ["Ni", "2e", 0, 0.5, 0.5], ["Ni", "2h", 0.5, 0.5, 0.2051], ["Ni", "2h", 0.5, 0.5, 0.4016], ["Ni", "4i", 0, 0.5, 0.108], ["Ni", "4i", 0, 0.5, 0.303], ["Al", "2g", 0, 0, 0.2053], ["Al", "2g", 0, 0, 0.4016]], "relaxed_in": "r²SCAN", "starting_structure": "a calculated one from the Alexandria database"}, "values": {"filled_shells": {"Sc 3d": {"electrons_per_atom": 2.1, "centre_eV": -2.6, "lower_mark_eV": -4.4, "upper_mark_eV": -0.8}, "Ni 3d": {"electrons_per_atom": 8.9, "centre_eV": -2.04, "lower_mark_eV": -3.8, "upper_mark_eV": -0.7}, "Al 3p": {"electrons_per_atom": 2.4, "centre_eV": -4.34, "lower_mark_eV": -7.3, "upper_mark_eV": -1.7}}, "states_at_the_fermi_level_per_eV_per_atom": 0.55, "mean_states_per_eV_per_atom_in_ranges_from_the_fermi_level": {"−1.5 to 0 eV": 1.84, "−0.3 to 0 eV": 0.5, "0 to 0.3 eV": 0.64, "0 to 1.5 eV": 0.42}, "shares_at_the_fermi_level_percent": {"Ni 3d": 82, "Al 3p": 5, "Sc 3d": 2, "the rest": 12}, "states_at_the_fermi_level_per_eV_per_atom_of_its_element": {"Sc 3d": 0.18, "Ni 3d": 0.6, "Al 3p": 0.13}}, "ground_state": {"method": "r²SCAN", "program": "our DFT code", "energy_above_hull_meV_per_atom": 8, "magnetic_order": "ferromagnetic", "kind_of_order_is_decided_in_this_method": false}, "notes_on_the_results": {"notes": ["Within 1.5 eV of the Fermi level the density of states, per eV and atom and averaged over about 0.1 eV, is highest (3.08) at −1.30 eV. It stays above half of that from −2.18 to −0.58 eV, which reaches beyond those 1.5 eV. Within 1.5 eV of the Fermi level it is lowest (0.26) at +0.60 eV.", "The remaining notes are on the crystal's structure and ground state.", "The magnetic order is undecided, since the lowest states are too close to rank with confidence. DFT often gives a metal weak moments that the real one lacks, so this one's may not be real."]}, "run_times": {"this_property": ["Our DFT code, r²SCAN single point with density of states (20 atoms, 300 k-points, 1,296-point k-mesh for the density of states, spin-polarised): 3.2 min on 16 vCPUs (Intel Xeon)."]}}